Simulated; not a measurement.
{"formula": "BaHg2F8", "space_group": "C2", "property": "refractive index and optical absorption", "method": {"name": "r²SCAN by independent particles, moved to HSE06's gap, without excitons, local fields, phonons or spin–orbit coupling", "program": "dft", "known_error": "We have no test on magnets, and in our tests on 54 other crystals with direct gaps over 1.2 eV, it missed the refractive index measured below the gap by 3% on average."}, "notes": ["The onsets share the error of HSE06's gap. We have no test on such magnets, and in our tests on 44 magnetic insulators of 3d metals HSE06 missed the measured gap by 0.7 eV on average.", "The remaining notes are on the crystal's structure and ground state.", "r²SCAN can choose the wrong magnetic order, or give one to a crystal that really has none."], "caution": "Some of these results are doubtful; see the notes after them.", "structure": {"cell": {"a": 13.114, "b": 5.331, "c": 4.956, "beta": 103.15}, "sites": [["Ba", "2a", 0, 0, 0], ["Hg", "4c", 0.192, 0.5732, 0.6974], ["F", "4c", 0.0571, 0.4225, 0.7763], ["F", "4c", 0.1026, 0.89, 0.5872], ["F", "4c", 0.1714, 0.2707, 0.2983], ["F", "4c", 0.204, 0.7821, 0.1589]], "relaxed_in": "r²SCAN", "starting_structure": "a guess, made by putting other elements into another crystal's structure, and relaxing or resizing it with learned potentials"}, "values": {"refractive_index_at_long_wavelengths": 1.84, "electronic_permittivity": 3.39, "refractive_index_at_589_nm": 2.04, "refractive_index_at_589_nm_by_polarisation": {"nearly perpendicular to the ab plane": 1.68, "along b": 2.01, "at 4° from a": 2.36}, "birefringence_at_long_wavelengths": 0.406, "birefringence_at_589_nm": 0.682, "abbe_number": null, "onset_of_direct_absorption_at_1_per_μm_eV": 2.32, "onset_above_band_gap_eV": 0.08, "onset_of_direct_absorption_at_10_per_μm_eV": 2.33, "direct_absorption_at_589_nm_per_μm": 0, "efficiency_of_an_ideal_solar_cell_0.5_μm_thick_by_direct_absorption_percent": 6.5}, "ground_state": {"method": "r²SCAN", "program": "dft", "energy_above_hull_meV_per_atom": 0, "magnetic_order": "antiferromagnetic"}, "notes_on_the_results": {"notes": ["Every transition is moved up by 1.29 eV, which makes the least direct gap 2.32 eV, as in HSE06. The band gap in HSE06 is 2.24 eV, and without phonons nothing is absorbed between the two.", "The transition across r²SCAN's least direct gap is forbidden or nearly so: its Kane energy 2|p|²/m is under 0.01 eV. No transition at that point up to 3.0 eV higher has a mean Kane energy of 1 eV. But absorption is strong just above that gap, so the transition across the least direct gap doesn't describe the edge.", "Up to 9 eV, the mean ε₂, smoothed by 0.1 eV, has a peak of 5.1 at 4.9 eV.", "The mean index doesn't rise from 656 nm to 486, where it is 1.96 and 1.82, so it has no Abbe number.", "Sunlight (AM1.5G) offers 9.9 mA/cm² above the band gap of 2.24 eV, of which a film 500 nm thick on a mirror, with no reflection at its front, absorbs 3.7 by direct transitions. With only the radiative loss of a perfect absorber with that gap, a film's efficiency would be 6.5%. That is as uncertain as the absorption near the edge.", "The shift exceeds the gap that it corrects, so the strength of the absorption near the edge is uncertain. Where that absorption is strong, the index is uncertain too, even at long wavelengths. In a magnet one shift for all transitions is crude, and those within an ion's own shell, which colour many such crystals, are missing. If p, d or f levels of Hg form a band edge, spin–orbit coupling mixes them, which can brighten a weak or forbidden transition, though not one that parity forbids.", "The remaining notes are on the crystal's structure and ground state.", "Learned potentials relaxed some other structures of this formula and put them higher, and DFT didn't calculate them, so one may still be lower.", "At its size, the gap in r²SCAN is typically 20 to 40% too narrow, by our tests, and can be under half the real one."]}, "run_times": {"this_property": ["HSE06 single point with band energies (22 atoms, 24 k-points, bands at 6 k-points, spin-polarised): 2.0 min on 16 vCPUs (Intel Xeon).", "r²SCAN single point with independent-particle optics (22 atoms, 112 k-points, 56-point k-mesh for the optics, 187 bands, k·p interpolation between the k-points, spin-polarised): 1.9 min on 16 vCPUs (Intel Xeon).", "r²SCAN single point with independent-particle optics (22 atoms, 112 k-points, 1 k-point for the optics, 39 empty bands, spin-polarised): 62 s on 16 vCPUs (Intel Xeon).", "Together these used 80 vCPU-minutes."]}}